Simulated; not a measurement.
{"formula": "AuF3", "space_group": "P6_122", "property": "quasiparticle band gap", "method": {"name": "G₀W₀ from r²SCAN with the DFT code's correction for the incomplete basis, without phonons or spin–orbit coupling, but for the values that name the coupling", "program": "The DFT code, with the basis correction from", "known_error": "In our one test on a compound of Au, G₀W₀ from r²SCAN with the basis correction and the self-energy's diagonal alone lay 0.20 eV below one measured optical gap (8%), which an exciton can lower. Spin–orbit coupling was included in that test."}, "notes": ["For the gap with spin–orbit coupling, each band edge is moved as the coupling moves it in r²SCAN.", "Excitons absorb light below this gap: in our calculations on halides by 0.1 eV in a network with a narrow gap, as in PbI₂, and by 0.5 to 2.3 eV where the gap is wide or the complexes are separate, as in NaCl, LiF and Cs₂TiBr₆.", "Coordinates of k are in the reciprocal axes of the conventional cell."], "structure": {"cell": {"a": 4.981, "c": 16.574}, "sites": [["Au", "6b", 0.235, 0.47, 0.25], ["F", "6a", 0.1426, 0, 0], ["F", "12c", 0.2214, 0.5414, 0.6623]], "relaxed_in": "r²SCAN+rVV10", "starting_structure": "a calculated one from the Materials Project"}, "values": {"band_gap_eV": 4.45, "gap_type": "indirect, but nearly direct", "valence_top_at": "Γ", "conduction_bottom_at": "M", "least_direct_gap_eV": 4.5, "least_direct_gap_at": "M", "numerical_error_eV": 0.25, "quasiparticle_weight_at_valence_top": 0.73, "quasiparticle_weight_at_conduction_bottom": 0.74, "gap_between_the_same_states_in_r²SCAN_eV": 2.05, "gap_between_the_same_states_with_bare_exchange_eV": 12.0, "band_gap_with_spin_orbit_eV": 4.34, "gap_type_with_spin_orbit": "direct, or nearly so", "valence_top_with_spin_orbit_at": "M", "least_direct_gap_with_spin_orbit_eV": 4.34}, "ground_state": {"method": "r²SCAN+rVV10", "program": "dft", "energy_above_hull_meV_per_atom": 0, "band_gap_eV": 2.05, "band_gap_with_spin_orbit_eV": 1.92, "magnetic_order": "none"}, "notes_on_the_results": {"notes": ["G₀W₀ starts from r²SCAN without rVV10, whose gap on this structure is 2.05 eV.", "Other k-points, in another valley or along a flat band, lie so near an edge in energy that whether the gap is direct is too close to tell. Taken at face value, the valence band is 0.01 eV lower at a point near k = (0.11, 0.11, 0) than at Γ, and the conduction band is 0.06 eV higher at K than at M.", "On 32 k-points, with the screening and the empty bands cut off at 100 eV, G₀W₀'s gap is an unconverged 4.46 eV between the final edge states. Extrapolating the mesh, from 12 and 32 points, changes that by 0.00 eV. The DFT code's own correction for the incomplete basis, taken from two further runs on that finer mesh, one without it and one with it and with the program's own choice of bands and screening cutoff, changes it by 0.00 eV. The numerical error is about ±0.25 eV, mostly from the basis. The basis's share of that error isn't measured for this crystal, but is taken as 40% of the correction, and at least 0.25 eV.", "G₀W₀ more than doubles r²SCAN's gap, so it depends more than usual on that start. In our tests on 14 such crystals (with an extrapolated basis), a start from HSE06 gave 0.1 to 1.3 eV more, with a median of 0.45.", "The compact d levels of Au converge very slowly with the basis in GW, so where they form a band edge, the gap rests on the DFT code's correction for that basis, and may be off by a few tenths of an eV. Its accuracy isn't established for Au, where the error may be larger.", "As is usual, this G₀W₀ takes only the self-energy's diagonal, and linearises the quasiparticle equation. The weights Z are from the runs without the basis correction.", "The DFT code gives the quasiparticle levels and their correction for the basis, and our own scripts extrapolate them in k-points and interpolate them onto a denser mesh of k-points."]}, "run_times": {"this_property": ["G₀W₀@r²SCAN quasiparticle energies with their ground state (24 atoms, 12 k-points, 929 bands, 100 eV screening cutoff): 85 s on 4 vCPUs (AMD EPYC).", "G₀W₀@r²SCAN quasiparticle energies with their ground state (24 atoms, 32 k-points, 929 bands, 100 eV screening cutoff): 2.0 min on 16 vCPUs (AMD EPYC).", "r²SCAN+rVV10 single point with band energies, 2 runs (24 atoms, 50 k-points): 10 s (bands at 2 k-points) and 23 s (bands at 6 k-points) on 4 vCPUs (Intel Xeon 6975P-C).", "G₀W₀@r²SCAN quasiparticle energies without the basis correction, with their ground state (24 atoms, 32 k-points, 929 bands, 100 eV screening cutoff): 2.2 min on 4 vCPUs (Intel Xeon).", "G₀W₀@r²SCAN quasiparticle energies with the basis correction, with their ground state (24 atoms, 32 k-points, 604 bands, 101 eV screening cutoff): 9.6 min on 4 vCPUs (Intel Xeon).", "r²SCAN single point, 2 runs (24 atoms): 19 s (50 k-points) and 31 s (192 k-points) on 4 vCPUs (AMD EPYC).", "r²SCAN single point with band energies, 2 runs (24 atoms, 50 k-points): 14 s (bands at 26 k-points) and 18 s (bands at 45 k-points) on 16 vCPUs (AMD EPYC).", "r²SCAN single point with band energies (24 atoms, 50 k-points, bands at 19 k-points): 27 s on 4 vCPUs (AMD EPYC).", "r²SCAN+SOC single point with band energies (24 atoms, 50 k-points, with a search for the band edges over many further k-points): 4 s on one H100 GPU.", "r²SCAN single point with band energies (24 atoms, 50 k-points, bands at 3 k-points): 20 s on 4 vCPUs (Intel Xeon Platinum 8488C).", "Together these used 1.7 vCPU-hours and 4 s of an H100."]}}